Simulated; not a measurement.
{"formula": "Mg8Pd2Pt", "space_group": "C2/m", "property": "Bader charges", "method": {"name": "r²SCAN, with Bader's analysis of the density", "program": "our DFT code", "known_error": "In our tests on over 100 crystals, our DFT code's and VASP's mean charges of an element differed by 0.01 e in the median, and by about 0.3 e at most, in perchlorates, where our DFT code's match a calculation with all the electrons."}, "notes": ["A Bader charge is not an oxidation state: in a salt it's usually smaller, and in an alloy it also counts how the atoms share the space.", "Our own script averages the atoms' charges, and gives any maximum of the density on a bond between two like atoms of a non-metal or metalloid to those atoms.", "Electrons between the atoms, as in an electride, count as an atom's unless the density has a maximum there.", "The values leave out spin–orbit coupling."], "values": {"mean_charges_e": {"Mg": 1.46, "Pd": -3.7, "Pt": -4.3}, "mean_basin_volumes_Å3": {"Mg": 7.2, "Pd": 46.8, "Pt": 52.0}}, "structure": {"cell": {"a": 15.009, "b": 4.516, "c": 6.452, "beta": 111.45}, "sites": [["Mg", "4i", 0.1072, 0, 0.439], ["Mg", "4i", 0.1654, 0, 0.9312], ["Mg", "4i", 0.3164, 0, 0.7431], ["Mg", "4i", 0.476, 0, 0.2276], ["Pd", "4i", 0.3143, 0, 0.3236], ["Pt", "2a", 0, 0, 0]], "relaxed_in": "r²SCAN", "starting_structure": "a calculated one from the Alexandria database"}, "ground_state": {"method": "r²SCAN", "program": "our DFT code", "energy_above_hull_meV_per_atom": 34, "magnetic_order": "none"}, "run_times": {"this_property": ["Our DFT code, r²SCAN single point with Bader charges (11 atoms, 480 k-points): 21 s on 16 vCPUs (Intel Xeon)."]}}